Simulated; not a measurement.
{"formula": "NH4CdBr3", "space_group": "Pnma", "property": "band gap under pressure", "method": {"name": "r²SCAN+rVV10, from cells of slightly less and more volume with the shape and atoms relaxed, at 0 K", "program": "dft", "known_error": "In our tests of r²SCAN on nine mostly stiff crystals without moments, the gap's dE/d ln V was on average 1.0 eV from the measured one and its dE/dP 7 meV per GPa, though a soft crystal's error per GPa can be many times that."}, "notes": ["Its molecules, chains or layers are only weakly bound to one another, so the modulus, and any slope per GPa, is rough.", "The remaining notes are on the crystal's structure and ground state.", "The gap in r²SCAN+rVV10 is typically 20 to 30% too narrow, by our tests."], "caution": "Some of these results are doubtful; see the notes after them.", "values": {"gap_slope_with_pressure_meV_per_GPa": 49.8, "gap_slope_with_log_volume_eV": -1.11, "least_direct_gap_slope_with_log_volume_eV": -1.23, "hydrostatic_bulk_modulus_GPa": 22.2}, "structure": {"cell": {"a": 9.53, "b": 4.134, "c": 15.418}, "sites": [["N", "4c", 0.0512, 0.25, 0.1743], ["H", "4c", 0.0801, 0.25, 0.1104], ["H", "4c", 0.1381, 0.25, 0.2134], ["H", "8d", -0.011, 0.0517, 0.1868], ["Cd", "4c", 0.3372, 0.25, 0.9443], ["Br", "4c", 0.2198, 0.25, 0.7854], ["Br", "4c", 0.3321, 0.25, 0.5055], ["Br", "4c", 0.475, 0.25, 0.1047]], "relaxed_in": "r²SCAN+rVV10", "starting_structure": "a calculated one from the Materials Project"}, "ground_state": {"method": "r²SCAN+rVV10", "program": "dft", "energy_above_hull_meV_per_atom": 0, "band_gap_eV": 3.43, "magnetic_order": "none"}, "notes_on_the_results": {"notes": ["With 2% less and more volume (steps of 0.02 in ln V), and the shape and atoms relaxed, the pressure changes by +0.47 and −0.41 GPa, which is a bulk modulus of 22.2 GPa. Each 1% of volume changes a by 0.39%, b by 0.22% and c by 0.39%.", "The r²SCAN+rVV10 gap changes by +23 meV when squeezed and by −21 meV when stretched, so dE/d ln V is −1.11 eV and dE/dP is 49.8 meV per GPa.", "The least direct gap changes by +25 meV when squeezed and by −24 meV when stretched, so its dE/d ln V is −1.23 eV and its dE/dP is 55.6 meV per GPa.", "A small strain leads to a lower energy, so the structure may be unstable, and these results are for it with its symmetry kept."]}, "run_times": {"this_property": ["r²SCAN+rVV10 relaxation in a fixed cell, 6 runs (36 atoms, 72 k-points): from 16 s (1 step) to 34 s (5 steps) on 16 vCPUs (AMD EPYC), summing to 2.4 min.", "r²SCAN+rVV10 single point with band energies, 3 runs (36 atoms, 16 k-points, bands at 52 k-points): 17 to 18 s each on 16 vCPUs (AMD EPYC), summing to 52 s.", "Together these used 53 vCPU-minutes."]}}